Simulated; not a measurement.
{"formula": "Cs4RbNp3O12", "space_group": "Immm", "property": "relaxed structure and formation energy", "method": {"name": "r²SCAN", "program": "dft", "known_error": "On compounds of Pa to Cm in our tests, with or without rVV10, it missed over 50 measured formation enthalpies by 0.07 to 0.08 eV per atom and 147 volumes by 2.2% on average."}, "notes": ["A learned potential took the relaxation's first steps, and DFT finished it. No distortion of lower symmetry was looked for, except any that an order of spins or orbitals brings, so the crystal may be unstable against one.", "The values with spin–orbit coupling rest on a further run, with no atom moved and the spins started along c. All the others leave it out. With Pa to Cm we haven't tested the coupling's effect on the formation energy against measurement, and it can differ much between functionals and between programs.", "The hull is built from a list of measured and predicted phases of these elements, in the same method. Most of those were relaxed by a learned potential and then loosely by DFT, which in a few left the potential's cell as it was.", "In our tests the cohesive energies of Th to Cm missed by up to 1 eV per atom.", "A label such as Np1 counts that element's sites, in the structure's order.", "The formation energy is relative to bcc Cs, bcc Rb, α-Np and O₂ molecules.", "Our list of phases has no other structure of this formula, so none was compared.", "A partly filled 5f shell has several states in r²SCAN, and a calculation can end in one that is up to 0.1 eV per atom above the lowest, with another gap and another ranking of the magnetic orders. An order of the 5f electrons can distort a crystal far more here than it really does: in our tests it strained a cubic one by 3.5%.", "The moments on neptunium are the spins alone, without the orbital moment, which opposes the spin and is usually as large or larger. The real moments on neptunium, and their order, may be quite different, or they may vanish.", "Neptunium has no stable isotope, so this crystal is radioactive.", "Its two gaps alone don't show whether spin–orbit coupling has inverted the bands.", "With spin–orbit coupling a gap in r²SCAN is usually too narrow, unless the bands are inverted, so it needn't be nearer the real one than the gap without.", "r²SCAN can choose the wrong magnetic order, or give one to a crystal that really has none."], "caution": "Some of these results are doubtful; see the notes after them.", "structure": {"cell": {"a": 8.99, "b": 9.031, "c": 9.118}, "sites": [["Cs", "8k", 0.25, 0.25, 0.25], ["Rb", "2a", 0, 0, 0], ["Np", "2b", 0, 0.5, 0.5], ["Np", "2c", 0.5, 0.5, 0], ["Np", "2d", 0.5, 0, 0.5], ["O", "4e", 0.2949, 0, 0], ["O", "4f", 0.2616, 0.5, 0], ["O", "4g", 0, 0.2963, 0], ["O", "4h", 0, 0.27, 0.5], ["O", "4i", 0, 0, 0.2978], ["O", "4j", 0.5, 0, 0.2803]], "relaxed_in": "r²SCAN", "before_relaxation": {"source": "a calculated one from the Alexandria database", "space_group": "Im-3m", "cell": {"a": 9.065}, "sites": [["Cs", "8c", 0.25, 0.25, 0.25], ["Rb", "2a", 0, 0, 0], ["Np", "6b", 0, 0.5, 0.5], ["O", "12d", 0.25, 0, 0.5], ["O", "12e", 0.2953, 0, 0]]}}, "values": {"formation_energy_eV_per_atom": -2.664, "energy_above_hull_meV_per_atom": 19, "cohesive_energy_eV_per_atom": 5.2, "band_gap_eV": 0.35, "gap_is_direct": false, "least_direct_gap_eV": 0.4, "density_g_per_cm3": 6.82, "volume_Å3_per_atom": 18.51, "magnetic_order": "ferrimagnetic", "kind_of_order_is_decided_in_this_method": true, "net_moment_μB_per_formula_unit": 0.0, "formation_energy_with_spin_orbit_eV_per_atom": -2.695, "band_gap_with_spin_orbit_eV": 0.2, "dimensions_of_bonding": 3, "is_polar": false, "nearest_neighbours_Å": {"Np–O": 1.84, "Rb–O": 2.65, "Cs–O": 3.2}, "neighbours": {"Cs": "12 O at 3.20 to 3.23 Å [CsO₁₂ cuboctahedron]", "Rb": "6 O (2 at 2.65, 2 at 2.68 and 2 at 2.72 Å) [RbO₆ octahedron]", "Np1 and Np2": "6 O (2 at 1.84, 2 at 2.08 to 2.14 and 2 at 2.44 to 2.56 Å, the nearest two 180° apart) [NpO₆ octahedron, uneven bonds]", "Np3": "6 O (2 at 1.84, 2 at 2.00 and 2 at 2.35 Å) [NpO₆ octahedron, uneven bonds]", "O1, O3 and O5": "1 Np at 1.84 Å, 1 Rb at 2.65 to 2.72 Å and 4 Cs at 3.22 to 3.23 Å", "O2": "2 Np at 2.14 and 2.35 Å (180° apart) and 4 Cs at 3.21 Å", "O4 and O6": "2 Np (1 at 2.00 to 2.08 and 1 at 2.44 to 2.56 Å) (180° apart) and 4 Cs at 3.20 to 3.21 Å"}, "shortest_distances_of_other_pairs_Å": {"Cs–Rb": 3.92, "Cs–Np": 3.92}, "lowest_mixture_of_other_formulas": [{"formula": "Cs2NpO4", "space_group": "I4/mmm", "share_of_atoms": 0.525, "formation_energy_eV_per_atom": -2.701, "structure_is_from": "the Materials Project"}, {"formula": "CsNpO4", "space_group": "P2_1/c", "share_of_atoms": 0.3, "formation_energy_eV_per_atom": -2.639, "structure_is_by_analogy": true}, {"formula": "Rb2NpO4", "space_group": "I4/mmm", "share_of_atoms": 0.175, "formation_energy_eV_per_atom": -2.708, "structure_is_from": "the Materials Project"}], "energy_above_that_mixture_meV_per_atom": 19}, "notes_on_the_results": {"notes": ["The crystal's relaxation began in space group Im-3m with 20 atoms in the primitive cell, and didn't keep that symmetry.", "Through its 6 O, each Np shares corners with 4 Np (Np–O–Np 180°). That count leaves out Cs and Rb.", "Its opposed Np moments are equal, as in an antiferromagnet, and it counts as ferrimagnetic only because no symmetry relates their sites.", "The starting structure's symmetry leaves electrons in a partly filled degenerate level, so strains that split it were tried too, and led to this state.", "Spin–orbit coupling, which the search of orders leaves out, splits an f shell's levels by itself, so the real crystal may gain nothing by distorting.", "The band gap is indirect, from Γ to the zone-boundary point k = (0, 0, 1). Both edges of the gap belong to the spin of the positive moments. The least direct gap within one spin lies at the zone-boundary point k = (0, 0, 1). r²SCAN puts the filled 5f levels of neptunium too high and the empty ones too low, so the real gap may be much wider than r²SCAN's, as it was by 1.5 to 2 eV in our tests of three dioxides. Here k is in the reciprocal axes of the conventional cell."]}, "run_times": {"relaxation_and_ground_state": ["The learned potential PET-OMat, first guess at the structure, which DFT may not use (20 atoms): 7 s on 4 vCPUs (Intel Xeon).", "r²SCAN single point, 9 runs (20 atoms): from 17 s (3×3×3 k-mesh, spin-polarised) to 1.8 min (4×4×4 k-mesh, spin-polarised, light settings) on 4 vCPUs, summing to 8.2 min.", "r²SCAN single point, 36 runs (spin-polarised): from 8 s (20 atoms, 4×4×4 k-mesh, light settings) to 3.2 min (40 atoms, 54 k-points, light settings) on 16 vCPUs, summing to 36 min.", "r²SCAN relaxation, 3 runs (20 atoms, 5×5×5 k-mesh, spin-polarised): from 58 s (5 steps) to 24 min (31 steps) on 16 vCPUs (Intel Xeon), summing to 30 min.", "r²SCAN single point with band energies, 3 runs (20 atoms, spin-polarised): from 31 s (32 k-points, bands at 11 k-points) to 81 s (96 k-points, bands at 16 k-points) on 16 vCPUs (Intel Xeon), summing to 3.0 min.", "r²SCAN+SOC single point with band energies, 2 runs (20 atoms, 32 k-points): 2.5 min (bands at 11 k-points) and 6.2 min (with a search for the band edges over many further k-points) on 16 vCPUs (Intel Xeon).", "Together these used 21 vCPU-hours."]}}